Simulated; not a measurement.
{"step": "SiCl4* → SiCl3* + Cl*", "covered_by": "CO*, 8 in the cell, or 6.9 a nm²", "face": "NiSi(111)", "about": "Part of a network of reactions for the thermal atomic layer deposition of NiSi on itself. The slab was cut from the crystal at rev-vdW-DF2's lattice (a = 5.156, b = 3.364, c = 5.600 Å), and is 8.2 Å thick, with its lowest 57% of atoms held and Ni and Si outermost. In rev-vdW-DF2 it had the lowest surface energy, by only 1 to 3%, of 39 endings of 9 low-index faces that aren't polar, each in its smallest cell, at chemical potentials midway between those of the film's equilibria with its two neighbouring solids. In rev-vdW-DF2's tests of this slab with Cl, CO and an adatom, a finer k-mesh than the energies' moved an energy of adsorption by up to 0.01 eV (0.8%), a wider cell (where the site was the same) by 0.009 eV (0.7%), and more held layers by 0.03 eV (2.3%), where the percentages are of those energies' mean size.", "method": "Plane-wave PAW DFT in our DFT code. rev-vdW-DF2 made the structures and vibrations, from starts that learned potentials proposed, and r²SCAN+rVV10, optB88-vdW and RPBE are single points on those structures. optB88-vdW is close kin to rev-vdW-DF2, so their agreement shows little. RPBE has no dispersion, so it binds large fragments too weakly, to the slab and to each other. A star marks what is adsorbed. Energies are electronic, with no zero-point energy unless they say so. PET-MAD ran with D3 dispersion. The slab is Ni42Si48, with its lowest 51 atoms held, in a cell of 1.16 nm² by 27.5 Å, with a dipole correction. Its k-mesh is 2×2 shifted for structures and 3×3 shifted for energies, which are extrapolated from a Gaussian smearing of 0.2 eV. Each energy had a search for lower electronic states. rev-vdW-DF2's also tested for a magnet, and the other methods have spin only where it found one. In a bond or a structure the slab's atoms are marked (s) and the layer's (l), and z is from the slab's highest atom under the layer alone. Atoms count as bonded within 1.22 times the sum of their covalent radii plus 0.1 Å, and hollows of different stacking aren't told apart. Wavenumbers are with the slab held still, so by the reduced mass the stretch of a bond to one of its atoms is too low, by up to about half where that atom is much the lighter. The layer is held still too, so the stretch of a heavy atom's bond to one of its light atoms can be several times too low. The layer's copies are spectators, and whatever the equation names is added to them. Every structure has that same count, which stay whole on the slab but are arranged anew, and its energy is taken against the layer alone, as its own search arranged it, which needn't be the lowest way. What is added can squeeze the spectators into the rest of a small cell, which can cost more than on a wide face at this coverage. Only a metal atom that is added, bare or in a complex, may bond to spectators, and not if one of its ligands is their like. Any other bond to one counts as another species, and so as another step. Whether such a layer would form, or last at a process's temperature, isn't tested here. Each reactant and product is at its lowest found, in a cell of its own with the whole layer. But SiCl4* was sought by landing the free molecule, so a lower form may lie behind a barrier. A path may pass through such a form, and the values still count from the given one.", "the_layer_alone_in_rev-vdW-DF2": {"copies_by_their_bonds": {"C to 1 Ni": 4, "C to 2 Si": 2, "C to 1 Ni and 3 Si; O to 1 Si": 2}, "it_rebuilds_the_face": "It moves atoms of the slab by up to about 0.9 Å."}, "search": "The learned potential PET-MAD began 18 scans and 40 guesses with the bonds half made, tried tops in 112 further arrangements of the spectators, and refined the lowest. DFT tried 1 of its lowest paths, and a lower one may exist. Moves between sites, of the spectators too, are taken to be faster than the step.", "known_errors": ["Against 15 barriers of small molecules on Ru, Rh, Ir and NiAl, derived from measurements (three are those of functionals that match molecular beams, one of them RPBE), the mean absolute error was 0.41 eV (46% of the mean size) in rev-vdW-DF2, 0.50 (55%) in r²SCAN+rVV10, 0.35 (39%) in optB88-vdW and 0.16 (18%) in RPBE. On average rev-vdW-DF2 put the 7 from the gas 0.56 eV (77%) too low, the 5 splittings on the surface 0.29 eV (31%) too low and the 3 recombinations 0.28 eV (22%) too high. In rev-vdW-DF2, 29 differences between them of over 0.2 eV (0.87 on average) were 58% off, and 86% had the right sign. So rev-vdW-DF2 missed our pass mark (0.2 eV and 25%, with differences under 50% off and 85% right in sign). RPBE met it. Trends between faces are barely tested. No measured case had a halogen, a precursor or a large ligand, or was on Mo or a silicide.", "That check is of clean faces. Among spectators only two values were checked, water's binding among O on Ru and CO's barrier to burning among O on Rh (with 0.44 of a layer, against the measured 0.5), and the mean absolute error was 0.18 eV (20% of the mean size) in rev-vdW-DF2, 0.33 (37%) in r²SCAN+rVV10, 0.18 (21%) in optB88-vdW and 0.27 (30%) in RPBE. These are too few for a pass.", "A lower arrangement may exist. A fragment that is no step's reactant has seldom had such a start.", "Of 161 random states and tops on covered faces, a search twice as long from another seed found one lower by over 0.1 eV for 29 (18%), by 1.12 eV at most, and only a higher one for 25. It found one for 1 of the 2 that had none.", "In 14 random cases with no spin in the narrower cells, VASP's r²SCAN+rVV10 gave the saddles' heights over their two ends within 0.008 eV of this program's on average (1.0% of their mean size), and 0.04 eV at worst."], "outcome": "The top is a saddle that was converged on DFT's forces, with a negative curvature along its mode. DFT relaxations from its two sides gave the structures before and after it. Those could stop at 0.05 eV/Å, so either may be a shelf and no true minimum.", "top_above_the_reactants_eV": {"covered": {"rev-vdW-DF2": 1.67, "r²SCAN+rVV10": 1.83, "optB88-vdW": 1.73, "RPBE": 2.53, "range": "0.86 eV, 44% of their mean size (0.16 eV without RPBE)"}, "clean": {"rev-vdW-DF2": 0.52, "r²SCAN+rVV10": 0.6, "optB88-vdW": 0.55, "RPBE": 0.81}}, "top_above_the_free_molecule_eV": {"covered": {"rev-vdW-DF2": 1.16, "r²SCAN+rVV10": 1.27, "optB88-vdW": 1.04, "RPBE": 2.94, "range": "1.90 eV, 119% of their mean size (0.23 eV without RPBE)", "signs": "agree"}, "clean": {"rev-vdW-DF2": 0.11, "r²SCAN+rVV10": 0.17, "optB88-vdW": 0.03, "RPBE": 1.05}}, "rise_of_the_top_from_the_clean_face_eV": {"rev-vdW-DF2": 1.05, "r²SCAN+rVV10": 1.1, "optB88-vdW": 1.01, "RPBE": 1.9, "range": "0.89 eV, 70% of their mean size (0.09 eV without RPBE)", "signs": "agree"}, "rates": {"about": "By transition-state theory, at kT/h over the highest in free energy of the top and the two sides, with no tunnelling, diffusion or count of equivalent paths. Where two fragments meet, a constant is per site, and is to be multiplied by both coverages. The adsorbate's atoms vibrate harmonically on a rigid slab, with imaginary modes and those under 50 cm⁻¹ raised to that, which understates the entropy of what is loosely bound. They leave out the layer's own vibrations and the entropy of its arrangements. The products apart have no energy here, so no rise to them is counted.", "°C": [200, 300, 400], "forward": {"rev-vdW-DF2_zero_point_change_to_the_top_eV": -0.03, "rev-vdW-DF2_prefactor_over_the_top_at_300_°C_per_s": "6.2e+11", "log10_rate_constant_per_s": {"rev-vdW-DF2": [-5.7, -2.6, -0.5], "r²SCAN+rVV10": [-7.4, -4.0, -1.7], "optB88-vdW": [-6.4, -3.2, -0.9], "RPBE": [-14.9, -10.2, -6.9], "range": [9.2, 7.6, 6.4], "range_without_RPBE": [1.7, 1.4, 1.2]}}, "from_the_gas": {"about": "Of an ideal gas that is trapped at every collision, and then either leaves or takes this step, on 15 sites a nm². It assumes a free way to where the path begins, which may be a ready hole in the layer, so the real chance may be orders of magnitude lower.", "collisions_per_site_and_s_at_10_Pa": [6200.0, 5600.0, 5200.0], "log10_chance_per_collision_if_the_way_in_is_free": {"rev-vdW-DF2": [-16.7, -14.4, -12.7], "r²SCAN+rVV10": [-17.9, -15.3, -13.5], "optB88-vdW": [-15.4, -13.3, -11.8], "RPBE": [-35.7, -30.1, -26.1], "range": [20.3, 16.8, 14.3], "range_without_RPBE": [2.5, 2.0, 1.7]}}}, "in_rev-vdW-DF2": {"apart": {"SiCl4*": "it lies clear of the slab"}, "along_the_path": {"before": {"eV_against_the_top_on_the_structures_mesh": -1.66, "parting_Cl1–Si2_Å": 2.05, "bonded": "it lies clear of the slab"}, "top": {"eV_against_the_top_on_the_structures_mesh": 0.0, "parting_Cl1–Si2_Å": 2.4, "bonded": "Cl to 1 Si"}, "after": {"eV_against_the_top_on_the_structures_mesh": -0.57, "parting_Cl1–Si2_Å": 3.44, "bonded": "Cl to 1 Si; Si to 1 Ni and 1 Si"}}, "at_the_top": {"bonds_to_the_slab_Å": {"Cl1–Si(s)": [2.34]}, "own_bonds_Å": {"Cl1–Si2": 2.4, "Si2–Cl3": 2.1, "Si2–Cl4": 2.08, "Si2–Cl5": 2.06}, "bader_charge_e": -0.42, "bader_charges_e": {"Cl1": -0.64, "Si2": 2.27, "Cl3": -0.67, "Cl4": -0.69, "Cl5": -0.69}, "work_function_eV": {"the_layer_alone": 5.55, "with_it": 5.75}, "wavenumbers_cm-1": "101i 57 67 73 74 94 131 153 174 203 220 253 414 473 543", "to_the_nearest_spectators_Å": ["Cl3–O(l) 3.02", "Cl1–O(l) 3.06", "Cl5–C(l) 3.12"], "structure_Å": "Cl1 0.00 0.00 1.84; Si2 -2.17 -0.68 2.59; Cl3 -4.23 -0.26 2.76; Cl4 -1.63 0.19 4.41; Cl5 -1.82 -2.68 2.90; Si(s) -0.58 0.42 -0.38; O(l) -5.50 2.38 2.02; O(l) 1.87 2.30 1.09; C(l) -3.90 -4.61 1.60"}}, "notes": ["In RPBE the reactant lies above the free molecule at this structure, so barriers and rates from that state mean little there."], "doubts": ["Some of these results are doubtful; see the notes after them."], "notes_on_the_results": {"doubts": ["SiCl4*, with the layer, moves an atom of the slab by about 0.9 Å, so it doesn't simply lie on the face as that was cut.", "The top, with the layer, moves an atom of the slab by about 0.83 Å, so it doesn't simply lie on the face as that was cut."]}, "run_times": ["a search for a fragment's layers with the learned potential PET-MAD (132 atoms): 4,384 s on 16 vCPUs (AMD EPYC).", "anneals by molecular dynamics, and relaxations with a learned potential, and not DFT (106 atoms): 77 s on one shared H100.", "relaxations with a learned potential, and not DFT (106 atoms): 1 s on one shared H100.", "rev-vdW-DF2 relaxation of a slab in our DFT code, 5 runs (106 atoms): 84 to 475 s each on 16 vCPUs (AMD EPYC, Intel Xeon).", "rev-vdW-DF2 single point on a slab in our DFT code, with a search for lower electronic states, 4 runs (106 to 111 atoms): 31 to 1,018 s each on 16 vCPUs (AMD EPYC, Intel Xeon).", "a search for a fragment's poses with the learned potential PET-MAD (95 atoms): 1,027 s on 16 vCPUs (AMD EPYC).", "a search for a step's saddles with the learned potential PET-MAD, 2 runs (95 to 111 atoms): 1,220 to 3,011 s each on 16 vCPUs (AMD EPYC).", "a search for a fragment's poses among spectators with the learned potential PET-MAD (111 atoms): 804 s on 16 vCPUs (Intel Xeon).", "rev-vdW-DF2 search for a saddle and its ends in our DFT code, with the learned potential PET-MAD choosing the steps (111 atoms): 845 s on 16 vCPUs (Intel Xeon).", "r²SCAN+rVV10 single point on a slab in our DFT code, with a search for lower electronic states, 2 runs (106 to 111 atoms): 245 to 386 s each on 16 vCPUs (Intel Xeon).", "optB88-vdW single point on a slab in our DFT code, with a search for lower electronic states, 2 runs (106 to 111 atoms): 113 to 130 s each on 16 vCPUs (Intel Xeon).", "RPBE single point on a slab in our DFT code, with a search for lower electronic states, 2 runs (106 to 111 atoms): 56 to 108 s each on 16 vCPUs (AMD EPYC, Intel Xeon).", "rev-vdW-DF2 force constants of an adsorbate by finite differences in our DFT code (111 atoms): 702 s on 16 vCPUs (Intel Xeon)."]}